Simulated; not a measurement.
{"formula": "In2Sn2S5", "space_group": "C2/m", "property": "relaxed structure and formation energy", "method": {"name": "r²SCAN+rVV10", "program": "dft", "known_error": "On layered crystals in our tests, it missed measured formation enthalpies by 0.08 eV per atom and volumes by 1.9% on average. Its competing phases and elements may have used one too. Put on one zero, their energies agreed within 0.13 meV per atom in nine of ten, but about one magnetic run in fifty ended in another state."}, "notes": ["A learned potential took the relaxation's first steps, and DFT finished it. No distortion of lower symmetry was looked for, except any that an order of spins or orbitals brings, so the crystal may be unstable against one.", "The values with spin–orbit coupling rest on a further run, with no atom moved. All the others leave it out.", "The hull is built from a list of measured and predicted phases of these elements, in the same method. Most of those were relaxed by a learned potential and then loosely by DFT, which in a few left the potential's cell as it was.", "A label such as S1 counts that element's sites, in the structure's order.", "The formation energy is relative to fcc In, grey Sn and orthorhombic S₈.", "Our list of phases has no other structure of this formula, so none was compared."], "caution": "Some of these results are doubtful; see the notes after them.", "structure": {"cell": {"a": 17.061, "b": 4.065, "c": 6.538, "beta": 96.12}, "sites": [["In", "4i", 0.1412, 0, 0.8843], ["Sn", "4i", 0.441, 0, 0.672], ["S", "2a", 0, 0, 0], ["S", "4i", 0.1431, 0, 0.516], ["S", "4i", 0.3213, 0, 0.9053]], "relaxed_in": "r²SCAN+rVV10", "before_relaxation": {"source": "a calculated one from the Alexandria database", "space_group": "C2/m", "cell": {"a": 18.344, "b": 4.07, "c": 6.579, "beta": 95.42}, "sites": [["In", "4i", 0.1313, 0, 0.8893], ["Sn", "4i", 0.4371, 0, 0.6658], ["S", "2a", 0, 0, 0], ["S", "4i", 0.1418, 0, 0.5239], ["S", "4i", 0.3258, 0, 0.9082]]}}, "values": {"formation_energy_eV_per_atom": -0.576, "energy_above_hull_meV_per_atom": 85, "cohesive_energy_eV_per_atom": 3.64, "band_gap_eV": 0.3, "gap_is_direct": false, "least_direct_gap_eV": 0.31, "density_g_per_cm3": 4.62, "volume_Å3_per_atom": 25.05, "magnetic_order": "none", "formation_energy_with_spin_orbit_eV_per_atom": -0.57, "band_gap_with_spin_orbit_eV": 0.29, "least_direct_gap_with_spin_orbit_eV": 0.3, "dimensions_of_bonding": 2, "is_polar": false, "nearest_neighbours_Å": {"In–S": 2.41, "Sn–S": 2.68}, "neighbours": {"In": "5 S (4 at 2.41 to 2.60 and 1 at 3.06 Å)", "Sn": "5 S (1 at 2.68, 2 at 2.71 and 2 at 3.05 Å) and 1 Sn at 3.17 Å", "S1": "2 In at 2.60 Å (180° apart) and 4 Sn at 3.05 Å", "S2": "1 In at 2.41 Å and 2 Sn at 2.71 Å", "S3": "3 In (2 at 2.50 and 1 at 3.06 Å) and 1 Sn at 2.68 Å"}, "shortest_distances_of_other_pairs_Å": {"In–Sn": 3.92}, "lowest_mixture_of_other_formulas": [{"formula": "In2S3", "space_group": "I4_1/amd", "share_of_atoms": 0.556, "formation_energy_eV_per_atom": -0.772, "structure_is_from": "the Materials Project"}, {"formula": "SnS", "space_group": "Pnma", "share_of_atoms": 0.444, "formation_energy_eV_per_atom": -0.522, "structure_is_from": "the Materials Project"}], "energy_above_that_mixture_meV_per_atom": 85}, "notes_on_the_results": {"notes": ["With a gap as narrow as this crystal's, r²SCAN+rVV10 can put the wrong valley lowest, as it does in Ge.", "Through its 5 S, In shares edges with 2 In and 2 Sn, and corners with 3 In (In–S–In 109 to 180°) and 5 Sn. Through its 5 S, Sn shares edges with 2 In and 3 Sn, and corners with 5 In and 2 Sn (Sn–S–Sn 180°).", "The strongest bonds, judged by their lengths, form layers, and the shortest contact between those is In–S at 3.06 Å.", "No moments survive from a start with parallel spins.", "The band gap is indirect, from Γ to the zone-boundary point k = (1, 0, 0). The least direct gap lies at Γ. Here k is in the reciprocal axes of the conventional cell.", "Spin–orbit coupling changes the gap by at most a third, and on average narrows the direct gaps by under a third of the least one, so the bands are taken not to be inverted by it.", "In r²SCAN+rVV10, a gap as narrow as this crystal's is often half the real one, or less."]}, "run_times": {"relaxation_and_ground_state": ["The learned potential PET-MAD, first guess at the structure, which DFT may not use (9 atoms): 21 s on 4 vCPUs (Intel Xeon).", "r²SCAN+rVV10 single point, 4 runs (9 atoms): from 9 s (60 k-points, light settings) to 13 s (60 k-points, spin-polarised, light settings) on 4 vCPUs (AMD EPYC), summing to 46 s.", "r²SCAN+rVV10 relaxation, 2 runs (9 atoms): 9 s (200 k-points, 2 steps) and 15 s (100 k-points, 10 steps) on 16 vCPUs (AMD EPYC).", "r²SCAN+rVV10 single point with band energies (9 atoms, 135 k-points, bands at 172 k-points): 13 s on 16 vCPUs (AMD EPYC).", "r²SCAN+rVV10 single point with band energies (9 atoms, 135 k-points, bands at 10 k-points): 16 s on 4 vCPUs (AMD EPYC).", "r²SCAN+rVV10+SOC single point with band energies, 2 runs (9 atoms, 60 k-points): 9 s (bands at 11 k-points) and 9 s (with a search for the band edges over many further k-points) on 16 vCPUs (AMD EPYC).", "Together these used 20 vCPU-minutes."]}}